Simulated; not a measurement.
{"formula": "RhIr5B4", "space_group": "C2/m", "property": "orbital make-up of the electronic states", "method": {"name": "r²SCAN, with Löwdin's projections of the states", "program": "our DFT code", "known_error": "In our tests on 61 crystals, our DFT code and VASP agreed within 0.05 eV on a centre and 1 point on a share nine times in ten, but another choice of orbitals often changes a share by 10 to 60% of itself, and typically moves a centre by 0.1 eV, or by 0.3 for an early metal's d and 0.7 for a metal's p."}, "notes": ["Our DFT code projects the states on free atoms' orbitals, made orthogonal by Löwdin's method, and our own script averages over energy, so counts and shares are approximate.", "A shell's centre is the mean energy of the middle 80% of its filled states, over all its element's atoms, and its marks are the means around their 10% and 90% points. Its count includes its share of the bonds, so a formally empty shell has one too.", "Energies are from the Fermi level, and states are counted down to −12 eV, or −17 for B 2p. A shell may have gaps between its marks, so its centre is a mean and needn't be a level. Weight in a distant band can pull a mark far out, and the centre too.", "Densities of states are of both spins, and are converged to about 5%, except beside narrow peaks and in dips. Those at the Fermi level are averaged over about 0.1 eV, so beside a steep edge they take in its tail.", "The rest of the states lies in shells that aren't named, such as most elements' outer s, or in no orbital, as between the atoms. Most metals' empty p shells aren't projected on, so their neighbours' counts and shares take in part of that weight.", "These states are calculated without spin–orbit coupling, which would split Ir 5d."], "structure": {"cell": {"a": 15.509, "b": 2.828, "c": 5.708, "beta": 111.32}, "sites": [["Rh", "2a", 0, 0, 0], ["Ir", "2c", 0, 0, 0.5], ["Ir", "4i", 0.3287, 0, 0.3323], ["Ir", "4i", 0.3292, 0, 0.8274], ["B", "4i", 0.1261, 0, 0.8758], ["B", "4i", 0.4324, 0, 0.683]], "relaxed_in": "r²SCAN", "starting_structure": "a calculated one from the Alexandria database"}, "values": {"filled_shells": {"Rh 4d": {"electrons_per_atom": 8.1, "centre_eV": -3.81, "lower_mark_eV": -7.2, "upper_mark_eV": -1.3}, "Ir 5d": {"electrons_per_atom": 7.8, "centre_eV": -4.02, "lower_mark_eV": -7.4, "upper_mark_eV": -1.3}, "B 2p": {"electrons_per_atom": 2.4, "centre_eV": -5.43, "lower_mark_eV": -8.3, "upper_mark_eV": -2.1}}, "states_at_the_fermi_level_per_eV_per_atom": 0.33, "mean_states_per_eV_per_atom_in_ranges_from_the_fermi_level": {"−1.5 to 0 eV": 0.45, "−0.3 to 0 eV": 0.33, "0 to 0.3 eV": 0.37, "0 to 1.5 eV": 0.42}, "shares_at_the_fermi_level_percent": {"Ir 5d": 67, "Rh 4d": 17, "B 2p": 8, "the rest": 8}, "states_at_the_fermi_level_per_eV_per_atom_of_its_element": {"Rh 4d": 0.55, "Ir 5d": 0.44, "B 2p": 0.067}}, "ground_state": {"method": "r²SCAN", "program": "our DFT code", "energy_above_hull_meV_per_atom": 6, "magnetic_order": "none"}, "notes_on_the_results": {"notes": ["Within 1.5 eV of the Fermi level the density of states, per eV and atom and averaged over about 0.1 eV, is highest (0.76) at the lower end of that range. Within 1.5 eV of the Fermi level it is lowest (0.31) at −0.45 eV."]}, "run_times": {"this_property": ["Our DFT code, r²SCAN single point with density of states (10 atoms, 1,183 k-points, 7,488-point k-mesh for the density of states): 68 s on 16 vCPUs (AMD EPYC)."]}}